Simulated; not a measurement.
{"formula": "BaCO3", "space_group": "Pnma", "property": "relaxed structure and ground state", "method": {"name": "r²SCAN", "program": "dft", "in_general": "The crystal is relaxed with density functional theory in a plane-wave PAW code, using r²SCAN, a meta-GGA functional, with spin. DFT starts from a learned potential's guess (PET-MAD or PET-OMat) where that lies near the starting structure, and from the starting structure too where the guess goes far. A few collinear magnetic orders are tried wherever a moment survives, and the relaxation keeps the starting symmetry unless such an order lowers it. All this is at 0 K, for perfectly ordered crystals, without zero-point energy, spin–orbit coupling, a Hubbard U or long-range dispersion forces."}, "values": {"volume_Å3_per_atom": 15.26, "density_g_per_cm3": 4.3, "formation_energy_eV_per_atom": -2.45, "cohesive_energy_eV_per_atom": 6.09, "band_gap_eV": 5.0, "least_direct_gap_eV": 5.0, "magnetic_order": "none"}, "structure": {"cell": {"a": 6.396, "b": 5.332, "c": 8.948}, "sites": [["Ba", "4c", 0.2458, 0.25, 0.0838], ["C", "4c", 0.0823, 0.25, 0.7441], ["O", "4c", 0.0892, 0.25, 0.6001], ["O", "8d", 0.0825, 0.0406, 0.8163]], "relaxed_in": "r²SCAN", "starting_structure": "a measured one from the Crystallography Open Database", "before_relaxation": {"space_group": "Pnma", "cell": {"a": 6.434, "b": 5.315, "c": 8.904}, "sites": [["Ba", "4c", 0.2456, 0.25, 0.0836], ["C", "4c", 0.0783, 0.25, 0.7444], ["O", "4c", 0.0894, 0.25, 0.5989], ["O", "8d", 0.082, 0.0399, 0.8168]]}}, "measured": ["Measured at an unlisted temperature: a = 6.434 Å, b = 5.315 Å and c = 8.904 Å (Antao and Hassan, The Canadian Mineralogist, 2009; COD 9013804). The relaxed volume is 0.2% larger. In the measured cell, the relaxed fractional coordinates put every atom within 0.03 Å of its measured place."], "notes_on_the_results": {"notes": ["Relaxed BaCO₃: space group Pnma, 20 atoms in the primitive cell, 15.26 Å³ per atom, 4.30 g/cm³", "Neighbours: Ba has 9 O at 2.74 to 2.87 Å. C has 3 O at 1.29 Å. O1 has 1 C at 1.29 Å and 3 Ba (1 at 2.74 and 2 at 2.87 Å). O2 has 1 C at 1.29 Å and 3 Ba (1 at 2.76, 1 at 2.82 and 1 at 2.84 Å). The shortest Ba–C distance is 3.21 Å.", "Formation energy: −2.450 eV per atom, from bcc Ba (space group Im-3m), graphite (space group P6_3/mmc) and O₂ molecules.", "Magnetism: no moments survive from a start with parallel spins.", "Band gap (r²SCAN): 5.00 eV, direct, at Γ."]}, "run_times": {"this_calculation": ["r²SCAN single point, 2 runs (20 atoms): 14 s (36 k-points, spin-polarised) and 17 s (120 k-points) on 4 vCPUs (AMD EPYC).", "r²SCAN relaxation (20 atoms, 36 k-points, 6 steps): 8 s on 16 vCPUs (AMD EPYC).", "r²SCAN single point with band energies (20 atoms, 36 k-points, bands at 72 k-points): 9 s on 16 vCPUs (AMD EPYC).", "r²SCAN single point with band energies (20 atoms, 36 k-points, bands at 4 k-points): 8 s on 4 vCPUs (AMD EPYC).", "Together these used 7.1 vCPU-minutes."]}}